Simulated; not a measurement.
{"what": "Modifying a surface, as before an etch: added H, on a monolayer of WS₂", "coverage": "4 H atoms in the cell, which is 2.9 per nm², or 1/4 for each (1×1) cell of the unreconstructed face", "series": "The coverage changes, through 2, 4, 8, 12 and 16 in the cell.", "method": "Plane-wave PAW DFT in our DFT code, with a smooth cutoff centred on 570 eV, a Γ-centred 3×3 mesh, a dipole correction, and Gaussian smearing of 0.02 eV, extrapolated to zero. Slabs and gases were relaxed in r²SCAN+rVV10. RPBE, rev-vdW-DF2 and HSE06 are single points on the r²SCAN+rVV10 structures and lattice, and of those only rev-vdW-DF2 has dispersion. The cell keeps the untreated lattice, so a modified layer can be strained. Energies have no zero-point, thermal or spin–orbit terms, and none is a barrier. Each slab's energy had a search for lower electronic states, spin-polarised ones included (a lighter one in HSE06). Each gas is the lowest of a few shapes, in each functional's own lowest spin, which needn't be the measured ground state.", "starting_surface": "W₁₆S₃₂, over 139.3 Å². The sheet has the bulk crystal's lattice, and its lowest plane of atoms is held.", "search": "Basin hopping with short anneals, on the learned potential PET-MAD-S (1.6), which has no spin, tried 5,970 structures, with the added atoms on the surface, in its bonds and beneath it. The lowest structures on like materials were also tried here, first on a learned potential. The structure shown was missed by this coverage's own search, and made from the lowest on a material with other elements of the same groups. The surface's own atoms could move, but none was added or lost. A structure didn't count if a molecule had come off (but for a hydride that hydrogen bonds hold), if two like added atoms had bonded, if one lay among the held atoms, or if it stood over 6 Å above the starting top. DFT calculated 17 of them and relaxed 4, with PET-MAD-S choosing the optimiser's steps. The lowest in this cell needn't be the real surface's form, nor one that it can reach.", "known_errors": "This surface's values haven't been checked against measurements. On elemental metals, r²SCAN+rVV10 overbound 14 measured adatoms by a mean 12% of their bonds (0.41 eV), and RPBE erred by 5%. Against nine measured enthalpies of reactions among main-group gases, the bare electronic energies were off by a mean 2% (0.16 eV) in r²SCAN+rVV10, 8% in RPBE, 5% in rev-vdW-DF2 and 2% in HSE06. Against four of tungsten's fluorides, which also lack spin–orbit coupling, r²SCAN+rVV10 overbound by a mean 7% (0.9 eV). Removal energies haven't been checked against measurements, and aren't etch rates. They can jump by several eV between coverages, with how well the hole heals. Of about 1,600 whose remaining atoms another calculation also reached, a fifth were over 10% lower with the rest in its lowest known form. RPBE's removal energies can be far below the others'. In one test each on Si, TiN and HfO₂, relaxing the slabs in RPBE at its own volume raised them by 1, 5 and 19% (up to 0.65 eV), which closed under a fifth of that difference. A second search, twice as hard and from another seed, ended over 0.05 eV a cell above or below the first in 3 of 78 plain overlayers, and in 33 of 76 rebuilt layers. Those 33 differed by a median 3% of the mean reaction energy (0.04 eV), and four by over 10%. On the same structures and one k-point, VASP differed from our DFT code by a mean 0.7% in both 173 reaction energies (0.01 eV) and 100 removal energies (0.03 eV). Lower structures can still have been missed. A rebuilt layer's shift of levels depends on the structure that its search ended in, which all the methods share. In 76 such layers a second search moved it by a mean 22% (0.24 eV) in r²SCAN+rVV10, and by up to 2 eV, with a change of sign. It moved 78 plain overlayers' shifts by a mean 4%, and seven of those by 0.05 to 0.5 eV.", "lowest_structure_in_r²SCAN+rVV10": "Back bonds broken in the cell: 3. Added atoms that lie beneath a neighbour: 0. New bonds among the surface's own atoms: 1 S–S.", "reaction_energies_eV (negative is downhill)": [{"reaction": "1/2 H₂(g) → H(surface)", "mean_from_the_starting_surface": {"r²SCAN+rVV10": 1.19, "RPBE": 1.26, "rev-vdW-DF2": 1.18, "HSE06": 1.21}, "methods_on_its_sign": "they agree", "mean_from_2_to_4_in_the_cell": {"r²SCAN+rVV10": 0.92, "RPBE": 0.97, "rev-vdW-DF2": 0.93, "HSE06": 0.94}}, {"reaction": "H(g) → H(surface)", "mean_from_the_starting_surface": {"r²SCAN+rVV10": -1.15, "RPBE": -1.03, "rev-vdW-DF2": -1.25, "HSE06": -1.06}, "methods_on_its_sign": "they agree"}], "taking_off_an_atom": {"about": "The energy to take one atom of the surface into the gas, alone or with ligands from within 5 Å. PET-MAD-S ranked up to 12 unlike atoms that have enough within that reach, mostly with only their own and the nearest others, and DFT relaxed what the easiest of those left behind. That had no further search, so each value is an upper bound on its reaction's energy in this cell. A lone atom was taken from a modified site. Bonds and moves are net changes, since a like atom can drop into the hole. Only these products were tried.", "from_the_starting_surface": [{"leaves_as": "S(g)", "its_unpaired_electrons_in_r²SCAN+rVV10": 2, "energy_eV": {"r²SCAN+rVV10": 6.28, "RPBE": 5.3, "rev-vdW-DF2": 6.19, "HSE06": 6.06}, "methods_on_the_sign": "they agree", "bonds_cut": {"W–S": 3}, "atoms_tried": 1, "largest_move_of_the_rest_Å": 0.06}]}, "the_modified_layer": {"about": "All in r²SCAN+rVV10, as means over each group. For the surface's own atoms, two numbers are the values before and after the modification. Bonds are judged by distance. A back bond joins two of the starting surface's atoms, other than H and terminal groups, and counts as broken once it's 25% longer or another atom has gone into it. ICOHP (more negative for a stronger covalent bond, and not a bond energy) and the bond order ICOBI come from our DFT code's own, still provisional projection, and compare only between bonds of the same elements. Bader's charges are left out where their basins are in doubt. Löwdin's depend on the projection, and show only trends.", "added_atoms": [{"atoms": "3 H, bonded to 2 W", "height_over_those_Å": 0.99, "Bader_charge_e": -0.3, "Löwdin_charge_e": -0.1, "H–W": {"length_Å": 1.865, "ICOHP_eV": -2.25, "ICOBI": 0.35}}, {"atoms": "1 H, bonded to 1 S", "height_over_those_Å": 0.08, "Bader_charge_e": 0.05, "Löwdin_charge_e": 0.18, "H–S": {"length_Å": 1.352, "ICOHP_eV": -7.12, "ICOBI": 0.93}}], "lowest_and_highest_added_atom_over_the_starting_top_Å": [-0.57, 2.06], "mean_distance_to_the_nearest_like_added_atom_Å": {"H": 2.67}, "the_surface's_atoms": [{"atoms": "1 lifted S, bonded to 1 H of the added atoms", "rise_Å": 1.98, "Bader_charge_e": [-0.73, 0.08], "change_of_Löwdin_charge_e": 0.15, "back_bonds_an_atom": {"before": 3.0, "kept": 0.0, "broken": 3.0, "new": {"S": 1.0}}}, {"atoms": "3 W, bonded to 2 H of the added atoms", "rise_Å": 0.0, "Bader_charge_e": [1.46, 1.49], "change_of_Löwdin_charge_e": -0.03, "back_bonds_an_atom": {"before": 6.0, "kept": 5.0, "broken": 1.0}, "kept_back_bonds": {"to": "S", "length_Å": [2.407, 2.406], "ICOHP_eV": [-3.75, -3.76], "ICOBI": [0.654, 0.637]}}], "broken_back_bonds_in_the_cell": 3}, "levels_eV": {"about": "The edges are the highest filled and lowest empty levels on the mesh, from the vacuum over the top face.", "edges": {"r²SCAN+rVV10": {"before": {"whole_slab": [-5.95, -3.98]}, "after": {"whole_slab": [-5.05, -4.24]}}, "HSE06": {"before": {"whole_slab": [-6.12, -3.79]}, "after": {"whole_slab": [-5.21, -3.96]}}}, "rise_of_the_vacuum_level_over_the_held_atoms'_potential": {"r²SCAN+rVV10": -0.41, "RPBE": -0.37, "rev-vdW-DF2": -0.39, "HSE06": -0.43}}, "other_structures": {"others_that_r²SCAN+rVV10_relaxed_to_within_0.01_to_0.2_eV_a_cell": 0, "some_with_other_sites_or_bonds (which needn't be the next lowest)": [{"r²SCAN+rVV10_energy_above_this_one_eV_a_cell": 2.12, "added_atoms": "2 H bonded to 1 S; 2 H bonded to 3 W. Broken bonds of the surface's own: 0."}, {"r²SCAN+rVV10_energy_above_this_one_eV_a_cell": 3.14, "added_atoms": "4 H bonded to 3 W. Broken bonds of the surface's own: 0."}]}, "structure": {"about": "Relaxed in r²SCAN+rVV10, in Cartesian Å, and without its 0 deepest atoms.", "cell": [[12.682, 0.0, 0.0], [-6.341, 10.983, 0.0], [0.0, 0.0, 23.0]], "added": ["H 6.95 2.55 7.19", "H -2.35 8.68 4.57", "H -4.00 8.69 4.56", "H -3.17 10.10 4.56"], "others": ["S 6.26 3.70 7.11", "S 7.94 6.43 5.14", "S 4.75 6.42 5.14", "S 4.74 0.89 5.14", "S 3.16 3.66 5.14", "S -1.59 6.42 5.14", "S 6.35 9.16 5.14", "S 1.59 6.41 5.14", "S -0.01 9.15 5.14", "S 1.59 0.91 5.14", "S 9.53 3.66 5.13", "S 3.17 9.15 5.13", "S 7.93 0.91 5.13", "S 0.00 3.66 5.13", "S 11.10 0.92 5.13", "S 6.35 3.67 5.03", "W -3.17 7.33 3.58", "W 3.17 7.32 3.57", "W -1.59 10.07 3.57", "W 4.73 4.59 3.57", "W 1.59 4.58 3.57", "W 9.51 1.84 3.57", "W 6.33 7.32 3.57", "W 1.59 10.06 3.57", "W 6.33 1.80 3.57", "W -1.58 4.58 3.57", "W -4.75 10.07 3.57", "W 7.96 4.60 3.57", "W 4.76 10.07 3.57", "W 0.02 7.32 3.57", "W 3.17 1.85 3.57", "W 0.01 1.83 3.57", "S 7.93 0.92 2.01", "S 7.93 6.41 2.01", "S 9.51 3.66 2.01", "S 6.34 3.66 2.01", "S 4.76 6.41 2.01", "S -1.58 6.41 2.01", "S 3.17 9.15 2.01", "S 0.00 9.15 2.01", "S 1.59 6.41 2.01", "S -3.17 9.15 2.01", "S 11.10 0.92 2.01", "S 6.34 9.15 2.01", "S 0.00 3.66 2.01", "S 3.17 3.66 2.01", "S 4.76 0.92 2.01", "S 1.59 0.92 2.00"]}, "run_times": ["r²SCAN+rVV10 relaxation of the starting surface in our DFT code, with other functionals' single points (48 atoms): 1,010 s on 16 vCPUs (AMD EPYC 9755).", "r²SCAN+rVV10 relaxations of a gas in our DFT code, with other functionals' single points, 5 runs (1 to 3 atoms): 29 to 671 s each on 8 vCPUs (AMD EPYC, Intel Xeon).", "relaxations with the treatment undone, on the learned potential PET-MAD-S (1.6): 25 s on 16 vCPUs (AMD EPYC 9755).", "r²SCAN+rVV10 relaxations of the surfaces that products leave behind, in our DFT code, with other functionals' single points, 2 runs (47 to 50 atoms): 1,300 to 6,393 s each on 16 vCPUs (AMD EPYC 9755, Intel Xeon 6975P-C).", "HSE06 single points in our DFT code, from r²SCAN+rVV10's states, 2 runs (47 to 49 atoms): 56 to 103 s each on one H100.", "basin hopping on the learned potential PET-MAD-S (1.6), 2 runs (52 atoms): 1,849 to 1,957 s each on 16 vCPUs (AMD EPYC 9755).", "r²SCAN+rVV10 relaxations of a coverage's candidates in our DFT code, with other functionals' single points, 2 runs (52 atoms): 1,627 to 9,008 s each on 16 vCPUs (AMD EPYC 9755).", "relaxations with a learned potential, and not DFT (52 atoms): 1 s on one shared H100.", "a look for atoms to remove, on the learned potential PET-MAD-S (1.6): 27 s on 16 vCPUs (AMD EPYC 9755)."]}